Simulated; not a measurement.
{"title": "H₂O breaking the Si–Si chain bond of (*Si)(*SiH)₂SiF, on Si(110), with one H on each top Si atom", "sort": "cleavage of a chain bond", "process": "chemical etching, by neutral molecules or atoms in a vacuum, with no ions, light or solvent", "equation": "(*Si)(*SiH)₂SiF + H₂O(g) → (*Si)(*SiH)SiF(OH) + *SiH₂", "notation": "A star marks an atom that is bound to the rest of the solid, a dot a dangling bond, and (g) one molecule or atom in the gas.", "surface": "Si(110), with one H on each top Si atom. On the reacting Si atom, F took the place of H.", "molecules": ["H₂O, water"], "series": [{"series": "A molecule breaks one of a surface atom's bonds (the proton's relay: none; the surface: Si(110), with one H on each top Si atom; the site: 1; the bond: to *SiH (a chain bond); the atom's end groups: F; the atom's bonds to the solid: 3)", "what_changes": "the etchant", "here": "H₂O"}, {"series": "A molecule breaks one of a surface atom's bonds (the etchant: H₂O; the proton's relay: none; the surface: Si(110), with one H on each top Si atom; the site: 1; the atom's end groups: F; the atom's bonds to the solid: 3; the kind of bond: one to the solid)", "what_changes": "the bond", "here": "to *SiH (a chain bond)"}, {"series": "A molecule breaks one of a surface atom's bonds (the etchant: H₂O; the proton's relay: none; the surface: Si(110), with one H on each top Si atom; the site: 1; the bond: to *SiH (a chain bond); the atom's bonds to the solid: 3)", "what_changes": "the atom's end groups", "here": "F"}, {"series": "A molecule breaks one of a surface atom's bonds (the etchant: H₂O; the proton's relay: none; the atom's end groups: F; the atom's bonds to the solid: 3; the kind of bond: one to the solid)", "what_changes": "the surface and its site, and where an atom has unlike bonds the one that breaks", "here": "Si(110), with one H on each top Si atom; site 1; (*Si)(*SiH)₂SiF; bond to *SiH (a chain bond)"}, {"series": "A molecule breaks one of a surface atom's bonds (the etchant: H₂O; the proton's relay: none; the surface: Si(110), with one H on each top Si atom; the site: 1; the atom's end groups at first: F; the kind of bond: one to the solid; the earlier steps' gas: HF)", "what_changes": "the number of earlier steps on that atom, and where an atom has unlike bonds the one that breaks", "here": "0, (*Si)(*SiH)₂SiF, bond to *SiH (a chain bond)"}], "method": {"slab": "The slab was cut from the bulk crystal, with 5 atomic layers and an H-capped back. The lowest layer and its H are held. For this record DFT relaxed all but the 24 held atoms of the slab's 84 (Si₆₀H₂₃F), in a periodic cell of 11.53 by 10.87 Å at 90° (1.25 nm²) that is 25 Å high. The cell's sides and the held atoms' places were set beforehand, with our DFT code, another plane-wave PAW code.", "dft": "Plane-wave PAW DFT in VASP 6.6.1, with a cutoff of 500 eV, a 2×2 mesh of k-points shifted from Γ by 0.5 and 0.5 of a step, Gaussian smearing of 0.01 eV and a dipole correction. Each gas is one molecule in a box, at the same cutoff. The PAW datasets are VASP's F_GW_new, H_GW, O_GW_new and Si, whose projectors are applied in real space on slabs. Structures were converged on r²SCAN+rVV10's own forces, to 0.03 eV/Å unless a doubt says otherwise, by our optimiser, in which a learned potential only chooses the next point. Each energy is then a single point from a fresh start, with its total moment held at a whole number. Where a closed shell on a slab had orbitals that polarise easily, or a narrow gap, a start with opposed moments was tried too, and a triplet if that won, if the gap was narrow or, in r²SCAN+rVV10, if one atom had filled and empty levels close together. A molecule with a small gap was tried at other total moments. Other methods began from r²SCAN+rVV10's moments, and on a slab kept an open shell's total. The lowest state is given, and that search can miss a lower one. The values in HSE06-D3(BJ), rev-vdW-DF2 and RPBE are such single points on r²SCAN+rVV10's structures, and not those methods' own minima or saddles. RPBE has no dispersion term, so can put a state that dispersion binds, as it does a large adsorbed molecule, far too high. Short launches in RPBE start each run, seed its spins, and print the charges of r²SCAN+rVV10's orbitals, which they then hold still. Their energies and forces, of which VASP can warn, aren't used. HSE06's exact exchange is on VASP's coarser grid (PRECFOCK = Fast), which by an estimate puts about 1% of such cases off by 0.02 to 0.05 eV, or over 10% of a small value.", "search": "Paths were searched with the potential PET-MAD (PET-MAD-S 1.6, learned from r²SCAN without spin), with D3(BJ) added. From 2 choices of reacting atoms it relaxed 98 poses with the bonds half made, tried to climb from 4 of them to saddles, and drove the bonds from 10 other starts, and found 5 paths, repeats included. 4 of the lowest paths were then tried in DFT. The record gives one that runs downhill from the gas if there is one, and otherwise the lowest, preferring those without side reactions. Each saddle has a negative curvature in DFT, and was followed down on both sides. A lower path, or another reaction altogether, may exist. Any barrier between the gas and the path's start wasn't searched for in DFT. Beside those counts, a second search from 24 new starts, with another learned potential, offered DFT two further paths. The path that is given came from it. The lowest product was also sought by a second search, from new starts.", "clusters": "A value “on a cluster” is the slab's in HSE06-D3(BJ), plus the named method's less HSE06-D3(BJ)'s on H15FOSi6, which is cut from each structure around the reacting atoms, with H on its 10 cut bonds. A gas is its own cluster. Those runs are PySCF's, all-electron and scalar-relativistic (X2C), with density fitting and no counterpoise correction. The functionals are in x2c-TZVPPall with added diffuse functions, and the VV10 and rVV10 terms are evaluated on densities that were converged without them. CCSD(T) is on restricted Hartree–Fock orbitals in x2c-TZVPPall, with a frozen core, and without the empty natural orbitals that MP2 and HSE06 hardly fill. MP2 adds those orbitals and the step to x2c-QZVPPall with diffuse functions, without extrapolating. Whatever the cluster leaves out, such as most of a molecule's binding by dispersion, stays the hybrid's. As a test of the cut, the change from r²SCAN+rVV10 to HSE06-D3(BJ) in the barrier differs by 0.01 eV between cluster and slab, or 1% of that value. In six steps of deposition, ωB97M-V's values on a cluster lay a mean 0.07 eV (6%) from its values on the whole slab in our DFT code, mostly binding more, and 0.19 eV (25%) for one adsorption.", "zero_point_terms": "They are harmonic, from the vibrations of 13 atoms at and around the reacting bonds, with all the others held. DFT's are from central differences of 0.03 Å, which soften the turning of an X–H, so that a free H₂'s or HF's reads up to about 200i cm⁻¹. "}, "known_errors": ["Where 17 saddles from the same search were set against experiments, mostly for small molecules on silicon and metals, r²SCAN+rVV10's energy from the gas was off by 0.38 eV on average (70% of their mean size), and too low in 16. Against seven measured activation energies of eliminations from silanes, halodisilanes and germanes in the gas, r²SCAN+rVV10 with zero-point terms was off by 0.18 eV on average (8%), and missed our mark on the changes between like reactions (0.28 eV off, or about 100% of their mean size). On those molecules ωB97M-V (7%) and CCSD(T) (5%) met our marks. The highest step of one atom's removal didn't predict the measured activation energies of eight whole etches of Si and SiO₂, and missed our mark. Three of those, all by halogens or their atoms, had a stage for which no path to a stable product was found, and the other five were off by 0.8 eV on average (about 80%). These checks, and any counts of repeated searches, are from calculations in our DFT code, another code. The quickest 26 of 28 steps that were searched afresh in both codes had the same sort of outcome, though in one a search found only a part of the path. Their r²SCAN+rVV10 barriers and other energies differed by a mean 0.018 eV (under 2%), and by at most 0.05 eV but for two reaction energies (0.13 and 0.28 eV), whose searches probably found different products. The other 2 weren't compared.", "In a random 44 steps with a whole barrier, a harder search from another seed moved that by a mean 0.04 eV (3%), and lowered no highest saddle by over 0.05 eV, but in two it found only a barrier 0.3 or 0.5 eV (5 or 48%) higher. Of eight with a partial or stray path, it lowered one by 1.05 eV (75% of those barriers' mean). Of 11 with no barrier, it gave a saddle in one. ", "Energies are electronic ones, extrapolated to no smearing, with no zero-point, thermal or entropy terms and no spin–orbit coupling. They hold for this slab and coverage, and the slab's size wasn't varied for this case."], "reacting_bonds": {"mechanism_searched": "The reacting Si atom gains OH, and the Si atom from which it parts gains H.", "site_and_mechanism": "directly", "bonds_to_form": ["Si49–O85", "Si58–H86"], "bonds_to_break": ["O85–H86", "Si49–Si58"]}, "outcome": "One saddle was found on the path.", "values": [{"quantity": "barrier", "definition": "The energy of the saddle less that of the path's start.", "eV": {"r²SCAN+rVV10": 1.82, "CCSD(T) on a cluster": 2.13, "HSE06-D3(BJ)": 1.96, "rev-vdW-DF2": 1.8, "RPBE": 2.21, "ωB97M-V on a cluster": 2.01}, "agreement": "The slab's 3 methods with dispersion span 0.16 eV, or 9% of r²SCAN+rVV10's value.", "zero_point_term_to_add_eV": {"r²SCAN+rVV10": -0.12}}, {"quantity": "saddle's energy from the gas", "definition": "The energy of the saddle less that of the reactants apart. It's negative where the saddle lies below the gas's level.", "eV": {"r²SCAN+rVV10": 1.59, "CCSD(T) on a cluster": 1.94, "HSE06-D3(BJ)": 1.76, "rev-vdW-DF2": 1.59, "RPBE": 2.21, "ωB97M-V on a cluster": 1.8}, "agreement": "The slab's 3 methods with dispersion agree on the sign, and span 0.17 eV, or 11% of r²SCAN+rVV10's value. RPBE, without dispersion, has the same sign as r²SCAN+rVV10.", "zero_point_term_to_add_eV": {"r²SCAN+rVV10": -0.07}}, {"quantity": "reverse barrier", "definition": "The energy of the saddle less that of the path's end.", "eV": {"r²SCAN+rVV10": 1.63, "CCSD(T) on a cluster": 1.92, "HSE06-D3(BJ)": 1.66, "rev-vdW-DF2": 1.52, "RPBE": 1.52, "ωB97M-V on a cluster": 1.88}, "agreement": "The slab's 3 methods with dispersion span 0.14 eV, or 9% of r²SCAN+rVV10's value.", "zero_point_term_to_add_eV": {"r²SCAN+rVV10": -0.1}}, {"quantity": "adsorption energy", "definition": "The energy of the path's start less that of the reactants apart. It's negative where the gas binds, before it reacts. Only places near the reacting sites were searched.", "eV": {"r²SCAN+rVV10": -0.23, "CCSD(T) on a cluster": -0.19, "HSE06-D3(BJ)": -0.2, "rev-vdW-DF2": -0.21, "RPBE": 0.0, "ωB97M-V on a cluster": -0.21}, "agreement": "The slab's 3 methods with dispersion agree on the sign, and span 0.03 eV, or 13% of r²SCAN+rVV10's value.", "zero_point_term_to_add_eV": {"r²SCAN+rVV10": 0.05}}, {"quantity": "reaction energy", "definition": "The energy of the path's end less that of the reactants apart. It's negative where the step releases energy. The product is the minimum in which this path ends, and may not be the lowest.", "eV": {"r²SCAN+rVV10": -0.04, "CCSD(T) on a cluster": 0.03, "HSE06-D3(BJ)": 0.1, "rev-vdW-DF2": 0.07, "RPBE": 0.69, "ωB97M-V on a cluster": -0.07}, "agreement": "The slab's 3 methods with dispersion disagree on the sign, and span 0.14 eV. RPBE, without dispersion, has the opposite sign to r²SCAN+rVV10.", "zero_point_term_to_add_eV": {"r²SCAN+rVV10": 0.03}}], "rate_constants": {"about": "log₁₀ of rates in s⁻¹ over one saddle at one site, by harmonic transition-state theory. Each takes its method's energies, and r²SCAN+rVV10's quantum vibrations of the atoms that the zero-point terms cover, with those under 50 cm⁻¹ raised to that. The spread is that of the methods with dispersion. It isn't the whole error, since tunnelling, other paths, anharmonic motion and the other atoms' entropy are left out. None is given where a barrier is too low for the theory, or from a molecule that the method binds by under 3kT. They haven't been checked against measurements, and aren't rates of growth or etching.", "tables": [{"of": "From the gas over the saddle. It's for a free site and an ideal gas at 1 Torr, and holds while adsorbed molecules mostly desorb again. None is given where they would mostly fill the site.", "rates": [{"celsius": 25, "log10_per_second": {"r²SCAN+rVV10": -23.0, "CCSD(T) on a cluster": -29.1, "HSE06-D3(BJ)": -26.0, "rev-vdW-DF2": -23.1, "RPBE": -33.6, "ωB97M-V on a cluster": -26.7}, "spread_in_decades": 6.1}, {"celsius": 250, "log10_per_second": {"r²SCAN+rVV10": -12.1, "CCSD(T) on a cluster": -15.6, "HSE06-D3(BJ)": -13.8, "rev-vdW-DF2": -12.2, "RPBE": -18.2, "ωB97M-V on a cluster": -14.2}, "spread_in_decades": 3.5}, {"celsius": 600, "log10_per_second": {"r²SCAN+rVV10": -6.2, "CCSD(T) on a cluster": -8.3, "HSE06-D3(BJ)": -7.2, "rev-vdW-DF2": -6.2, "RPBE": -9.8, "ωB97M-V on a cluster": -7.4}, "spread_in_decades": 2.1}]}, {"of": "From the path's start over the saddle. The molecule can desorb instead, so this doesn't rank gases by how readily they react.", "rates": [{"celsius": 25, "log10_per_second": {"r²SCAN+rVV10": -17.5, "CCSD(T) on a cluster": -22.9, "HSE06-D3(BJ)": -20.0, "rev-vdW-DF2": -17.2, "RPBE": null, "ωB97M-V on a cluster": -20.9}, "spread_in_decades": 5.7}, {"celsius": 250, "log10_per_second": {"r²SCAN+rVV10": -5.5, "CCSD(T) on a cluster": -8.6, "HSE06-D3(BJ)": -6.9, "rev-vdW-DF2": -5.3, "RPBE": null, "ωB97M-V on a cluster": -7.4}, "spread_in_decades": 3.3}]}, {"of": "Backwards from the path's end over the saddle.", "rates": [{"celsius": 25, "log10_per_second": {"r²SCAN+rVV10": -13.1, "CCSD(T) on a cluster": -17.9, "HSE06-D3(BJ)": -13.6, "rev-vdW-DF2": -11.2, "RPBE": -11.2, "ωB97M-V on a cluster": -17.3}, "spread_in_decades": 6.7}, {"celsius": 250, "log10_per_second": {"r²SCAN+rVV10": -1.8, "CCSD(T) on a cluster": -4.6, "HSE06-D3(BJ)": -2.1, "rev-vdW-DF2": -0.8, "RPBE": -0.7, "ωB97M-V on a cluster": -4.2}, "spread_in_decades": 3.8}, {"celsius": 600, "log10_per_second": {"r²SCAN+rVV10": 4.2, "CCSD(T) on a cluster": 2.6, "HSE06-D3(BJ)": 4.0, "rev-vdW-DF2": 4.8, "RPBE": 4.9, "ωB97M-V on a cluster": 2.8}, "spread_in_decades": 2.2}]}]}, "notes": ["A separate search over sites and conformers found no product of this equation alone that lies more than 0.05 eV below this path's."], "states": {"about": "All of these are r²SCAN+rVV10's, unless a key names another method. An atom's number is its place in the cell, and a bonded neighbour is any atom within about 1.3 times the sum of the covalent radii, which at a saddle can be a mere contact. Energies count from the surface before the step, with any arriving gas far away. An imaginary wavenumber is from DFT's curvature along a direction that the optimiser's model gave, so its size is roughly a lower limit. Stiff vibrations are the harmonic ones above 1300 cm⁻¹, of the atoms around the reacting bonds alone. A slab's gap and edges are those of the whole thin slab at its k-points, surface states and underside included, so they aren't the material's own. Those points omit Γ, so they can overstate even the slab's gap, and serve only to compare states. Where a molecule has no bound empty level, its LUMO is a state of its box. The dipole is the whole cell's, and is positive where its positive end is on top. Bader's charges are left out where their basins were doubtful, and on a slab with covalent bonds between like atoms, where their signs can mislead. Hirshfeld's are on another scale, and are usually several times smaller. ", "in_order": [{"state": "the surface before the step", "is": "a minimum", "lengths_Å": {"Si49–Si58": 2.34}, "stiff_vibrations_per_cm": [2146, 2148, 2153], "bonded_neighbours_Å": {"Si49": "F84 1.62, Si58 2.34, Si56 2.35, Si46 2.35", "Si58": "H81 1.49, Si51 2.34, Si49 2.34, Si40 2.35"}, "hirshfeld_charges_e": {"Si49": 0.18, "Si58": 0.06}, "gap_eV": {"r²SCAN+rVV10": 2.08, "HSE06-D3(BJ)": 2.51}, "band_edges_from_the_vacuum_eV": {"r²SCAN+rVV10": {"highest_filled": -5.45, "lowest_empty": -3.37}, "HSE06-D3(BJ)": {"highest_filled": -5.7, "lowest_empty": -3.18}}, "dipole_e_Å": -0.1}, {"state": "the arriving gas", "is": "a molecule of H₂O", "lengths_Å": {"O85–H86": 0.96}, "stiff_vibrations_per_cm": [1629, 3778, 3882], "bonded_neighbours_Å": {"O85": "H86 0.96, H87 0.96", "H86": "O85 0.96"}, "hirshfeld_charges_e": {"O85": -0.31, "H86": 0.15}, "homo_lumo_gap_eV": {"r²SCAN+rVV10": 7.19, "HSE06-D3(BJ)": 7.95}}, {"state": "the path's start", "is": "a minimum", "energy_eV": -0.23, "lengths_Å": {"Si49–O85": 3.67, "Si58–H86": 3.9, "O85–H86": 0.96, "Si49–Si58": 2.35}, "stiff_vibrations_per_cm": [1626, 2150, 2156, 2177, 3735, 3851], "bonded_neighbours_Å": {"Si49": "F84 1.64, Si56 2.34, Si58 2.35, Si46 2.35", "Si58": "H81 1.49, Si51 2.34, Si49 2.35, Si40 2.36", "O85": "H86 0.96, H87 0.96", "H86": "O85 0.96"}, "hirshfeld_charges_e": {"Si49": 0.18, "Si58": 0.07, "O85": -0.29, "H86": 0.15}, "gap_eV": {"r²SCAN+rVV10": 2.08, "HSE06-D3(BJ)": 2.51}, "dipole_e_Å": -0.13}, {"state": "the saddle", "is": "a saddle", "energy_eV": 1.59, "lengths_Å": {"Si49–O85": 1.78, "Si58–H86": 1.77, "O85–H86": 1.19, "Si49–Si58": 2.99}, "angles_deg": {"H86–O85–Si49": 83, "Si58–Si49–O85": 71, "O85–H86–Si58": 163, "Si49–Si58–H86": 41}, "imaginary_wavenumber_per_cm": 1001, "stiff_vibrations_per_cm": [1466, 2116, 2120, 2161, 3559], "bonded_neighbours_Å": {"Si49": "F84 1.64, O85 1.78, Si56 2.34, Si46 2.37", "Si58": "H81 1.50, H86 1.77, Si40 2.32, Si51 2.34", "O85": "H87 0.98, H86 1.19, Si49 1.78", "H86": "O85 1.19, Si58 1.77"}, "hirshfeld_charges_e": {"Si49": 0.26, "Si58": 0.01, "O85": -0.18, "H86": 0.04}, "gap_eV": {"r²SCAN+rVV10": 1.97, "HSE06-D3(BJ)": 2.4}, "dipole_e_Å": 0.01}, {"state": "the path's end", "is": "a minimum", "energy_eV": -0.04, "lengths_Å": {"Si49–O85": 1.66, "Si58–H86": 1.51, "O85–H86": 2.29, "Si49–Si58": 3.14}, "stiff_vibrations_per_cm": [2069, 2146, 2169, 2204, 3795], "bonded_neighbours_Å": {"Si49": "F84 1.64, O85 1.66, H86 1.88, Si56 2.36, Si46 2.39", "Si58": "H81 1.48, H86 1.51, Si40 2.31, Si51 2.32", "O85": "H87 0.96, Si49 1.66", "H86": "Si58 1.51, Si49 1.88"}, "hirshfeld_charges_e": {"Si49": 0.28, "Si58": 0.15, "O85": -0.28, "H86": -0.09}, "gap_eV": {"r²SCAN+rVV10": 2.06, "HSE06-D3(BJ)": 2.49}, "dipole_e_Å": 0.07, "other_bonds_since_the_reactants": "Si49–H86 formed"}]}, "structures": {"about": "Positions in Å of the reacting groups and the atoms that hold them, with the vacuum along +z. The minima and saddles are r²SCAN+rVV10's. The slab is periodic in its plane, so two bonded atoms may be printed a cell apart.", "the path's start": "Si40 7.68 6.78 12.97; Si46 5.77 2.72 12.94; Si49 5.76 4.10 14.84; Si51 9.62 4.08 14.87; Si56 3.83 5.44 14.87; Si58 7.70 5.42 14.91; H81 7.69 6.34 16.08; F84 5.70 3.10 16.13; O85 7.60 4.12 18.02; H86 8.33 3.54 18.27; H87 6.93 3.52 17.66", "the saddle": "Si40 7.69 6.79 12.91; Si46 5.76 2.70 13.01; Si49 5.36 3.78 15.08; Si51 9.64 4.18 14.83; Si56 3.82 5.52 14.93; Si58 7.75 5.57 14.88; H81 8.03 6.58 15.95; F84 4.31 2.69 15.72; O85 6.47 3.43 16.43; H86 7.18 4.20 15.85; H87 6.78 2.51 16.49", "the path's end": "Si40 7.78 6.92 12.84; Si46 5.72 2.67 13.05; Si49 5.37 3.72 15.17; Si51 9.58 4.11 14.85; Si56 3.78 5.45 14.93; Si58 7.83 5.63 14.76; H81 7.64 6.41 16.00; F84 4.40 2.64 15.93; O85 6.58 3.73 16.31; H86 6.50 5.01 14.41; H87 6.42 3.10 17.02"}, "run_times": ["search for the step's paths with the learned potential PET-MAD and D3(BJ) (87 atoms): 2,724 s on 16 vCPUs (AMD EPYC).", "starts for a second search with the learned potential PET-MAD and D3(BJ) (87 atoms): 271 s on 8 vCPUs (AMD EPYC).", "searches for saddles and their ends with a learned potential, and not DFT (87 atoms): 37 s on one shared H100.", "single points on a second search's paths with the learned potential PET-MAD and D3(BJ) (87 atoms): 41 s on 4 vCPUs (AMD EPYC).", "search for the lowest product with the learned potential PET-MAD and D3(BJ) (87 atoms): 290 s on 16 vCPUs (AMD EPYC).", "first guesses at the step's saddles with the learned potential PET-MAD and D3(BJ) (87 atoms): 241 s on 16 vCPUs (AMD EPYC).", "relaxations with a learned potential, and not DFT (87 atoms): 53 s on one shared H100.", "checks of the proposed structures with the learned potential PET-MAD and D3(BJ) (87 atoms): 25 s on 8 vCPUs (AMD EPYC).", "single points of a molecule or a capped cluster in HSE06-D3(BJ), ωB97M-V, r²SCAN+rVV10, in a triple-zeta basis, in PySCF, 5 runs (3 to 23 atoms): 12 to 235 s each on 8 vCPUs (AMD EPYC).", "CCSD(T) of a molecule or a capped cluster in a triple-zeta basis, with MP2 in a quadruple-zeta one, in PySCF, 4 runs (20 to 23 atoms): 472 to 903 s each on 16 vCPUs (AMD EPYC).", "CCSD(T) of a molecule or a capped cluster in a triple-zeta basis, with MP2 in a quadruple-zeta one, in PySCF (3 atoms): 6 s on 8 vCPUs (AMD EPYC)."]}